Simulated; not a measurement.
{"formula": "Mn3FeCo4", "space_group": "P4/mmm", "property": "surface energy and work function", "of": {"face": "(1 0 1)", "terminations": ["Fe, with Co at 0.34 Å beneath it as cut", "Co, with Mn at 0.35 Å, Co at 0.70 Å, Mn at 1.04 Å, Co at 1.37 Å and Mn at 1.72 Å beneath it as cut"]}, "method": {"name": "r²SCAN on a slab", "program": "dft", "known_error": "In our r²SCAN tests on four faces of Fe and Ni, work functions were 0.25 to 1.0 eV too low, and Fe's mean surface energy matched measurement; other magnets' are untested."}, "notes": ["The slab was started in the crystal's magnetic order, and no other was tried at the face.", "The surface stress is rough: in our test on one face of a metal, it went from 0.8 to 1.9 N/m with the mesh and the thickness.", "The moments are sizes, for each element's outermost atoms, however deep those lie. Each is within a sphere whose radius is about 0.4 of its atom's shortest bond, so a change in that bond at the face changes the value by that alone.", "The cut breaks 36.0 Mn–Co (2.46 to 2.49 Å), 15.0 Co–Co (2.83 to 2.84 Å), 12.0 Fe–Co (2.44 Å), 9.0 Mn–Mn (2.84 Å), 3.0 Fe–Fe (2.84 Å) and 3.0 Mn–Fe (2.85 Å) bonds per nm², for the two new faces together.", "The slab's two sides differ, so its energy and stress are their means, and any pair of numbers is in the order of the terminations.", "The slab is bare and stoichiometric. A learned potential (PET-OMat) chose its cut and starting positions, from which r²SCAN relaxed it, with its middle held. A reconstruction may have been missed, and no other thickness was tried.", "The remaining notes are on the crystal's structure and ground state.", "r²SCAN puts the magnetic metals Cr, Fe and Co too low in energy beside many of their compounds, so one that has been made can seem unstable, most of all where that element is among its competing phases.", "r²SCAN can give a metal moments that are too large, or that the real one lacks, and can choose the wrong order.", "r²SCAN's large moments on Mn made several metals' volumes over 5% too large in our tests."], "structure": {"cell": {"a": 2.84, "c": 11.39}, "sites": [["Mn", "1a", 0, 0, 0], ["Mn", "2g", 0, 0, 0.2495], ["Fe", "1b", 0, 0, 0.5], ["Co", "2h", 0.5, 0.5, 0.1241], ["Co", "2h", 0.5, 0.5, 0.3789]], "relaxed_in": "r²SCAN", "starting_structure": "a calculated one from the Alexandria database", "slab": {"atoms": 32, "thickness_A": 11.0, "surface_cell": {"a": 2.84, "b": 11.74, "gamma": 90.0}}}, "values": {"mean_surface_energy_J_per_m2": 2.49, "work_function_eV": [3.94, 3.87], "mean_tensile_surface_stress_averaged_over_directions_N_per_m": 1.2, "outer_atoms_move_out_from_slab_middle_A": [{"Fe": -0.09}, {"Co": 0.07}], "moment_within_spheres_of_topmost_atoms_μB": [{"Fe": 3.18, "Co": 2.09, "Mn": 3.8}, {"Fe": 2.99, "Co": 2.13, "Mn": 3.84}], "their_moment_within_spheres_in_the_crystal_μB": [{"Fe": 2.96, "Co": 1.13, "Mn": 3.13}, {"Fe": 2.96, "Co": 1.13, "Mn": 3.13}]}, "ground_state": {"method": "r²SCAN", "program": "dft", "energy_above_hull_meV_per_atom": 48, "magnetic_order": "ferromagnetic"}, "notes_on_the_results": {"notes": ["Another cut of this face gives 2.49 J/m², as the mean of its two sides.", "Another cut of this face gives 2.48 J/m²."]}, "run_times": {"this_property": ["The learned potential PET-OMat, first guess at the structure, which DFT may not use (8 atoms): 9 s on 4 vCPUs (AMD EPYC).", "The learned potential PET-OMat, screening and relaxations of candidate slabs, 3 runs (at most 96 atoms): from 25 s (1 face) to 2.4 min (15 faces) on 16 vCPUs, summing to 3.7 min.", "r²SCAN relaxation in a fixed cell (8 atoms, 169 k-points, spin-polarised, cell with vacuum, 5 steps): 46 s on 4 vCPUs (Intel Xeon 6975P-C).", "r²SCAN relaxation in a fixed cell (32 atoms, 52 k-points, spin-polarised, cell with vacuum, 6 steps): 10 s on one H100 GPU.", "r²SCAN relaxation in a fixed cell, 3 runs (spin-polarised, cell with vacuum): from 4.4 min (32 atoms, 52 k-points, 7 steps) to 8.4 min (64 atoms, 26 k-points, 9 steps) on 16 vCPUs (AMD EPYC), summing to 18 min.", "r²SCAN single point, 3 runs (spin-polarised): from 46 s (8 atoms, 2,300 k-points) to 7.2 min (32 atoms, 100 k-points, cell with vacuum) on 4 vCPUs, summing to 9.6 min.", "r²SCAN single point, 5 runs (spin-polarised): from 48 s (8 atoms, 2,400 k-points) to 6.8 min (64 atoms, 60 k-points, cell with vacuum) on 16 vCPUs (AMD EPYC), summing to 15 min.", "r²SCAN single point (8 atoms, 2,400 k-points, spin-polarised): 14 s on 16 vCPUs (AMD EPYC).", "Together these used 11 vCPU-hours and 10 s of an H100.", "These runs were for 5 cuts of its faces together."]}}